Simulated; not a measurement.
{"formula": "Ni2AuAl", "space_group": "P4/mmm", "property": "electric field gradients and quadrupole couplings", "method": {"name": "r²SCAN", "program": "our DFT code", "known_error": "These runs use's own PAW data, which differ from the ground state's."}, "notes": ["The gradients are for atoms at rest. Vzz is the tensor's principal value of largest size. A coupling is the size of eQVzz/h, for the isotope's tabulated quadrupole moment Q (Stone, IAEA, INDC(NDS)-0833, 2021).", "Spin–orbit coupling is left out, which can move the gradients at and beside Au. In our tests it moved some heavy elements' by next to nothing, and Bi's in Bi₂Se₃ by over half."], "caution": "Some of these results are doubtful; see the notes after them.", "structure": {"cell": {"a": 3.761, "c": 3.602}, "sites": [["Ni", "2e", 0, 0.5, 0.5], ["Au", "1a", 0, 0, 0], ["Al", "1c", 0.5, 0.5, 0]], "relaxed_in": "r²SCAN", "starting_structure": "a calculated one, made by putting other elements into a structure from the Materials Project or the Crystallography Open Database and relaxing it with the learned potential PET-OMat"}, "values": {"sites": {"Ni": {"Vzz_1e21_V_per_m2": -3.35, "asymmetry": 0.06, "isotope": "61Ni", "quadrupole_coupling_size_MHz": 13.1, "highest_NQR_line_MHz": 6.56}, "Au": {"Vzz_1e21_V_per_m2": -14.2, "asymmetry": 0.0, "Vzz_axis": "along c", "isotope": "197Au", "quadrupole_coupling_size_MHz": 188, "highest_NQR_line_MHz": 94.1}, "Al": {"Vzz_1e21_V_per_m2": -0.25, "asymmetry": 0.0, "isotope": "27Al", "quadrupole_coupling_size_MHz": 0.869, "highest_NQR_line_MHz": 0.261}}}, "ground_state": {"method": "r²SCAN", "program": "our DFT code", "energy_above_hull_meV_per_atom": 30, "magnetic_order": "none"}, "notes_on_the_results": {"notes": ["By Löwdin's projections in our DFT code, Au's d orbitals hold 9.57 electrons, and dxy + dx²−y² − (dxz + dyz)/2 − dz² is −0.04, with z along the axis of Vzz. These counts move charge from anions to cations, so they compare only between sites with like neighbours, and to about 0.03 electron. A positive imbalance makes Vzz more positive, but uneven p orbitals, which aren't counted, often outweigh it.", "The gradient at Au is less sure than the known error says. Those of linear gold(I) were 11 to 38% too small, and those of square-planar gold(III) up to 1.9 mm/s off, most of all where the measured one is near zero.", "The gradient at Ni is less sure than the known error says. In our repeats of gradients over 0.3 × 10²¹ V/m² that passed our other checks, our DFT code's and VASP's sizes differed by over a quarter at 17 of 48 sites of Ni, against 4% of the sites of most other elements.", "At Ni and Al, a coarser mesh of k-points may change the gradient by up to a quarter, or by 0.04 × 10²¹ V/m² where it is small."]}, "run_times": {"this_property": ["Our DFT code, r²SCAN single point with electric field gradients (4 atoms, 19,404 k-points): 2.3 min on 4 vCPUs (Intel Xeon).", "Our DFT code, r²SCAN single point with electric field gradients on a coarser k-mesh as a check (4 atoms, 7,680 k-points): 18 s on 4 vCPUs (Intel Xeon).", "Our DFT code, r²SCAN single point (4 atoms, 4,050 k-points): 19 s on 4 vCPUs (AMD EPYC).", "Together these used 12 vCPU-minutes."]}}